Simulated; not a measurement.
{"material": "amorphous SiO₂/largely crystalline HfO₂ with an oxide layer of 75% Ta and 25% Gd", "family": "dipole layers between amorphous silica and largely crystalline hafnia", "design": {"dopant": "Gd", "codopant": "Ta", "share": 75}, "added_cations_1e14_per_cm2": {"Gd": 1.81, "Ta": 5.44}, "method": "Learned potentials made this structure. NEP89 quenched the two films, and PET-MAD relaxed them, and then, with every mass set to 25 u, melted the middle of the stack at 5000 K, held it at 3200 K for 4.5 ps, cooled it to 1400 K in 9 ps and then to 100 K, and relaxed it. r²SCAN in VASP at 420 eV (PAW, Γ point, dipole correction) then relaxed it for up to 12 steps, towards 0.12 eV/Å. Atoms tagged 0 stayed where the potentials put them, and those tagged 2 moved as one body. A threshold shift is the vacuum step of a blank, which is the same stack with a layer of HfO₂, less this stack's. The learned potential is poor for open 4f shells, so it melted Y in place of Gd, and only the DFT relaxation tells the two apart. There Gd is trivalent, with its 4f electrons held in the core, so their levels are left out of the gap. Our DFT code has no PAW file of Eu, Gd or Yb with 4f in the core, so VASP calculated these cells. The undoped ones are our DFT code's.", "check_against_measurements": "This method missed its check: for six elements, differences between mean shifts were 0.32 V off, where 0.25 was allowed and predicting no change gives 0.44. That supports a large change's direction, and not its size. The other quantities are unchecked. Measured with Gd alone, in other stacks: about −0.35 V from a cap of unknown dose, though +0.11 V without the gate's silicon overlayer (Caraveo-Frescas et al., Applied Physics Letters, 2012).", "limits": "There is no silicon channel, gate metal or fixed charge, and the layer was put at the interface by hand. The potentials have no explicit long-range electrostatics. PET-MAD's energies favour large dipoles more than r²SCAN's do, so it probably exaggerates differences between layers. The slab's free faces can set its gap. The melt's height is fixed by an assumed volume for each oxide, which the added thickness mostly repeats.", "note": "This is one small glass. Its step scatters from glass to glass by 0.6 to 1.2 V, depending on the layer, so only the mean of many is a prediction. A state's shares are of its weight inside VASP's PAW spheres, and another division would give other shares.", "zero_of_the_shifts": "The blank only adds HfO₂ to HfO₂, which should shift nothing, yet its vacuum step lies 0.26 ± 0.05 V from that of the stack with no layer, for an unknown cause. So the zero of these shifts is unsure by about that much, and those from the blank were mostly more negative than the measured ones. This layer's mean shift is negative from the blank and positive from the stack with no layer, so the calculation doesn't show which way it moves a threshold.", "threshold_shift_of_all_cells_V": {"mean": -0.2, "standard_error": 0.069, "cells": 125, "mean_from_the_stack_with_no_layer": 0.067}, "r2SCAN": {"vacuum_step_hafnia_less_silica_eV": -0.826, "slab_gap_eV": 3.587, "highest_filled_state_shares": {"O": 0.93, "Si": 0.0, "Hf": 0.07, "Gd": 0.0, "Ta": 0.0}, "lowest_empty_state_shares": {"O": 0.14, "Si": 0.01, "Hf": 0.05, "Gd": 0.0, "Ta": 0.8}, "threshold_shift_V": -0.589, "largest_force_left_eV_per_angstrom": 0.869, "dopants": {"Gd": {"effective_coordination_number": 6.13, "oxygen_bond_angstrom": 2.334, "share_of_its_oxygens_on_Si": 0.07, "share_of_its_oxygens_on_Hf": 0.79}, "Ta": {"effective_coordination_number": 4.75, "oxygen_bond_angstrom": 1.929, "share_of_its_oxygens_on_Si": 0.22, "share_of_its_oxygens_on_Hf": 0.59}}, "Si_O_Si_bridges": 44, "oxygens_on_one_Si": 8, "O_O_bonds": 0}, "structure_from_the_learned_potentials": {"cell_angstrom": [10.5, 10.5, 30.0], "elements": "O O O O O Si Si O Si Si Si O Si Si O O O Si O Si Si O O Si Si Si O O O O O Si O O O O O O O O Si O O O Si O O O O O O O O Si O O O Si Si O Si Si Si O Si O Si O O O O O Hf O O O Hf O Hf O O O O O O O Hf O O O Hf Hf O O O O Hf O O O O O O Hf Hf O Hf O Hf O O Hf O O Hf Hf O O Hf O Hf O Hf O Hf O Hf O O Hf O Hf O O Hf O O O O O O O Hf Hf O O O O O Gd O O Ta Ta O Ta Ta O O O O Ta O O O Gd O O Ta O", "tags": "10101100000011110010110100110001001100111010000101011100101101001011011021122222121211221221222121211111111222211122211221121112221212122121121111111111111111111111111111", "positions_angstrom": [[9.336, 9.849, 12.456], [6.463, 9.793, 5.451], [7.712, 5.816, 12.489], [7.145, 3.904, 5.832], [9.718, 5.479, 16.535], [9.298, 0.838, 9.203], [5.062, 9.721, 6.289], [4.737, 3.018, 6.375], [2.286, 0.317, 6.369], [1.471, 7.931, 7.638], [6.609, 5.971, 8.724], [3.157, 4.156, 8.105], [3.277, 5.491, 12.212], [9.202, 5.904, 11.741], [1.544, 8.194, 9.237], [3.094, 4.609, 13.579], [5.326, 6.929, 8.35], [5.747, 4.28, 6.567], [2.631, 6.932, 12.658], [3.699, 2.698, 7.565], [9.99, 9.015, 11.245], [4.393, 1.795, 11.348], [3.79, 0.089, 5.733], [3.794, 4.545, 15.104], [8.681, 3.822, 6.4], [6.807, 9.943, 8.719], [9.821, 9.963, 9.934], [3.79, 8.447, 10.742], [4.597, 8.189, 6.18], [6.177, 4.528, 8.118], [0.676, 4.201, 8.744], [3.513, 1.575, 10.025], [8.748, 3.639, 8.02], [8.982, 10.395, 5.512], [9.472, 7.468, 11.186], [6.745, 6.01, 10.275], [1.889, 9.407, 7.081], [8.011, 6.479, 8.004], [9.705, 2.233, 9.945], [7.668, 0.76, 9.145], [2.169, 4.111, 9.448], [4.516, 2.015, 8.784], [6.127, 1.763, 13.371], [9.978, 0.842, 7.728], [9.97, 1.032, 6.112], [5.452, 10.163, 7.828], [8.366, 7.775, 5.689], [2.271, 2.607, 10.051], [2.732, 6.909, 7.386], [1.183, 8.95, 11.511], [0.962, 0.732, 5.505], [5.318, 3.942, 15.049], [2.77, 0.111, 9.938], [2.361, 9.082, 10.308], [9.45, 2.54, 5.753], [2.49, 1.681, 7.242], [5.966, 7.763, 12.138], [7.912, 9.303, 6.03], [5.246, 8.94, 11.325], [6.27, 9.314, 10.114], [9.066, 6.73, 6.744], [6.302, 6.225, 11.801], [4.341, 6.862, 7.04], [4.889, 5.607, 6.135], [4.751, 1.158, 12.785], [9.337, 5.275, 6.062], [9.705, 3.76, 9.336], [4.945, 10.076, 12.438], [0.046, 7.358, 7.074], [2.582, 5.056, 10.752], [9.27, 4.851, 10.46], [7.828, 9.237, 7.664], [9.634, 9.364, 23.009], [9.431, 2.433, 20.92], [4.006, 2.316, 20.905], [0.246, 0.614, 22.729], [6.965, 7.614, 24.1], [5.814, 2.364, 24.539], [4.374, 2.362, 23.019], [3.006, 9.356, 24.481], [8.881, 4.481, 18.656], [0.561, 5.865, 24.545], [0.191, 2.808, 16.981], [5.814, 5.868, 24.539], [1.256, 4.519, 19.453], [6.969, 5.745, 20.565], [6.966, 4.115, 24.105], [3.004, 5.859, 24.493], [4.342, 9.504, 20.814], [0.247, 4.113, 22.732], [9.631, 2.365, 23.012], [8.172, 4.052, 20.482], [2.968, 0.613, 22.534], [5.494, 4.112, 22.723], [3.005, 2.355, 24.498], [3.644, 3.559, 18.437], [9.632, 5.865, 23.008], [5.775, 9.241, 16.936], [0.562, 2.362, 24.549], [5.509, 1.596, 16.278], [4.195, 7.516, 18.307], [7.696, 2.543, 17.152], [9.512, 5.818, 20.871], [0.008, 5.67, 18.446], [9.214, 9.811, 14.404], [8.092, 3.868, 15.046], [0.157, 9.349, 18.863], [5.495, 7.611, 22.714], [4.377, 5.86, 23.018], [2.971, 7.6, 22.533], [8.253, 2.368, 24.477], [8.307, 7.42, 20.456], [10.247, 5.473, 12.865], [0.133, 0.409, 15.449], [1.714, 7.61, 24.118], [1.712, 4.109, 24.125], [8.222, 4.114, 22.52], [1.832, 1.946, 19.331], [7.847, 4.704, 16.907], [8.221, 0.618, 22.52], [6.962, 0.615, 24.102], [4.097, 0.53, 18.711], [2.954, 0.516, 20.399], [8.253, 9.365, 24.47], [5.515, 6.08, 19.198], [6.642, 7.88, 19.365], [8.278, 0.828, 20.36], [2.969, 4.102, 22.541], [0.563, 9.362, 24.546], [4.378, 9.361, 23.011], [3.603, 1.512, 13.87], [1.714, 0.61, 24.12], [9.609, 0.642, 18.729], [0.25, 7.615, 22.724], [5.252, 9.421, 18.981], [5.814, 9.364, 24.532], [8.254, 5.868, 24.472], [1.399, 9.788, 20.231], [8.224, 7.612, 22.517], [4.178, 5.517, 20.577], [2.382, 1.175, 16.59], [5.492, 0.614, 22.717], [9.288, 1.306, 16.833], [2.934, 3.954, 20.339], [8.134, 0.997, 15.061], [9.75, 7.512, 18.923], [1.603, 8.674, 17.644], [8.871, 9.509, 16.859], [6.776, 0.179, 19.19], [5.609, 2.232, 18.424], [9.105, 9.362, 20.717], [2.661, 3.646, 15.894], [1.873, 1.28, 14.696], [2.043, 2.702, 17.597], [2.736, 8.278, 15.211], [1.781, 8.364, 13.634], [2.847, 7.362, 16.932], [1.84, 10.242, 13.552], [4.902, 5.449, 12.021], [7.182, 6.64, 16.928], [1.672, 6.03, 17.336], [6.614, 2.392, 15.105], [7.607, 8.594, 14.655], [3.839, 6.003, 15.843], [6.16, 4.53, 18.179], [10.284, 4.385, 14.666], [0.074, 8.169, 14.227], [0.828, 2.585, 14.008], [7.336, 8.445, 16.466], [6.981, 2.502, 20.183]]}, "structure_after_r2SCAN": {"cell_angstrom": [10.5, 10.5, 30.0], "elements": "O O O O O Si Si O Si Si Si O Si Si O O O Si O Si Si O O Si Si Si O O O O O Si O O O O O O O O Si O O O Si O O O O O O O O Si O O O Si Si O Si Si Si O Si O Si O O O O O Hf O O O Hf O Hf O O O O O O O Hf O O O Hf Hf O O O O Hf O O O O O O Hf Hf O Hf O Hf O O Hf O O Hf Hf O O Hf O Hf O Hf O Hf O Hf O O Hf O Hf O O Hf O O O O O O O Hf Hf O O O O O Gd O O Ta Ta O Ta Ta O O O O Ta O O O Gd O O Ta O", "tags": "10101100000011110010110100110001001100111010000101011100101101001011011021122222121211221221222121211111111222211122211221121112221212122121121111111111111111111111111111", "positions_angstrom": [[9.418, 9.634, 12.551], [6.463, 9.793, 5.451], [7.856, 5.773, 12.48], [7.145, 3.904, 5.832], [9.341, 5.47, 16.192], [9.335, 0.805, 9.228], [5.062, 9.721, 6.289], [4.737, 3.018, 6.375], [2.286, 0.317, 6.369], [1.471, 7.931, 7.638], [6.609, 5.971, 8.724], [3.157, 4.156, 8.105], [3.44, 5.286, 12.137], [9.327, 5.849, 11.69], [1.503, 8.184, 9.229], [3.27, 4.215, 13.37], [5.326, 6.929, 8.35], [5.747, 4.28, 6.567], [2.827, 6.705, 12.67], [3.699, 2.698, 7.565], [10.067, 8.942, 11.263], [4.439, 1.688, 11.293], [3.79, 0.089, 5.733], [3.96, 3.996, 14.859], [8.681, 3.822, 6.4], [6.807, 9.943, 8.719], [9.883, 9.955, 9.992], [3.807, 8.278, 10.613], [4.597, 8.189, 6.18], [6.177, 4.528, 8.118], [0.676, 4.201, 8.744], [3.517, 1.512, 10.001], [8.748, 3.639, 8.02], [8.982, 10.395, 5.512], [9.576, 7.395, 11.094], [6.823, 5.985, 10.26], [1.889, 9.407, 7.081], [8.011, 6.479, 8.004], [9.736, 2.212, 9.942], [7.701, 0.72, 9.183], [2.17, 4.054, 9.429], [4.516, 2.015, 8.784], [6.204, 1.376, 13.227], [9.978, 0.842, 7.728], [9.97, 1.032, 6.112], [5.452, 10.163, 7.828], [8.366, 7.775, 5.689], [2.264, 2.535, 10.009], [2.732, 6.909, 7.386], [1.268, 8.86, 11.546], [0.962, 0.732, 5.505], [5.535, 3.55, 14.982], [2.803, 0.03, 9.939], [2.391, 9.0, 10.297], [9.45, 2.54, 5.753], [2.49, 1.681, 7.242], [6.002, 7.653, 12.096], [7.912, 9.303, 6.03], [5.242, 8.775, 11.244], [6.272, 9.248, 10.079], [9.066, 6.73, 6.744], [6.429, 6.131, 11.8], [4.341, 6.862, 7.04], [4.889, 5.607, 6.135], [4.756, 0.945, 12.682], [9.337, 5.275, 6.062], [9.712, 3.729, 9.322], [4.827, 9.868, 12.341], [0.046, 7.358, 7.074], [2.695, 4.96, 10.7], [9.266, 4.809, 10.426], [7.828, 9.237, 7.664], [9.57, 8.986, 22.62], [9.379, 2.08, 20.53], [4.024, 1.987, 20.484], [0.183, 0.236, 22.34], [6.902, 7.236, 23.711], [5.75, 1.986, 24.15], [4.311, 1.984, 22.63], [2.942, 8.978, 24.092], [8.939, 4.21, 18.304], [0.498, 5.487, 24.156], [0.062, 2.86, 16.651], [5.751, 5.49, 24.15], [1.306, 4.362, 18.928], [6.855, 5.38, 20.271], [6.902, 3.737, 23.716], [2.941, 5.481, 24.104], [4.204, 9.134, 20.474], [0.184, 3.735, 22.343], [9.567, 1.987, 22.622], [8.083, 3.686, 20.069], [2.905, 0.235, 22.145], [5.43, 3.734, 22.334], [2.942, 1.977, 24.109], [3.651, 3.519, 18.134], [9.569, 5.487, 22.619], [5.863, 8.771, 16.684], [0.498, 1.984, 24.16], [5.447, 1.093, 16.078], [4.06, 7.004, 18.021], [7.624, 2.136, 16.996], [9.382, 5.428, 20.574], [-0.025, 5.504, 17.855], [9.232, 9.333, 14.491], [8.266, 3.298, 14.941], [-0.188, 8.869, 18.496], [5.432, 7.233, 22.324], [4.313, 5.482, 22.629], [2.908, 7.222, 22.144], [8.189, 1.99, 24.088], [8.131, 6.974, 20.143], [10.453, 5.4, 12.721], [0.123, 0.098, 15.347], [1.65, 7.232, 23.729], [1.649, 3.731, 23.736], [8.158, 3.736, 22.131], [1.871, 1.887, 19.101], [7.733, 4.264, 16.675], [8.158, 0.24, 22.131], [6.899, 0.237, 23.713], [3.962, 0.047, 18.34], [2.821, 0.178, 19.984], [8.189, 8.987, 24.08], [5.463, 5.624, 18.833], [6.56, 7.454, 18.932], [8.209, 0.478, 20.008], [2.906, 3.724, 22.152], [0.499, 8.984, 24.157], [4.315, 8.983, 22.622], [3.634, 1.333, 13.743], [1.651, 0.232, 23.731], [9.473, 0.312, 18.329], [0.186, 7.237, 22.335], [5.134, 8.993, 18.672], [5.75, 8.986, 24.143], [8.19, 5.49, 24.083], [1.317, 9.538, 19.535], [8.16, 7.234, 22.128], [4.134, 5.192, 20.322], [2.044, 1.078, 16.667], [5.428, 0.236, 22.328], [9.405, 1.23, 16.565], [2.866, 3.665, 20.078], [8.144, 0.484, 15.05], [9.335, 7.054, 18.572], [1.124, 7.318, 17.604], [9.025, 8.787, 16.701], [6.618, -0.247, 18.986], [5.465, 1.822, 18.266], [9.08, 8.964, 20.26], [2.878, 2.989, 15.565], [1.947, 1.13, 14.709], [1.947, 2.854, 17.392], [2.74, 7.838, 15.3], [1.884, 8.117, 13.612], [2.765, 6.593, 16.682], [2.082, 9.934, 13.724], [5.071, 5.283, 11.995], [6.674, 6.007, 16.715], [1.505, 5.069, 16.534], [6.68, 1.842, 15.009], [7.632, 8.042, 14.63], [3.867, 5.404, 15.673], [6.299, 3.974, 18.171], [10.339, 4.238, 14.544], [0.182, 7.826, 14.19], [0.833, 2.292, 13.903], [7.349, 7.792, 16.427], [6.958, 2.064, 19.948]]}, "run_times": ["melt and quench of 2 cells with the learned potential PET-MAD, 64 runs (170 atoms): 2,797 to 6,468 s each on 4 vCPUs (AMD EPYC, Intel Xeon).", "r²SCAN relaxation in VASP, 127 runs (170 atoms): 1,144 to 11,300 s each on 16 vCPUs (AMD EPYC, Intel Xeon).", "HSE06 single point in VASP, 4 runs (170 atoms): 1,618 to 2,633 s each on 16 vCPUs (AMD EPYC)."]}